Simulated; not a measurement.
{"formula": "SrCaN2", "space_group": "C2/m", "property": "Bader charges", "method": {"name": "r²SCAN, with Bader's analysis of the density", "program": "our DFT code", "known_error": "In our tests on over 100 crystals, our DFT code's and VASP's mean charges of an element differed by 0.01 e in the median, and by about 0.3 e at most, in perchlorates, where our DFT code's match a calculation with all the electrons."}, "notes": ["Sites are numbered by element in the order of the structure's list, and are given only where an element's atoms differ by 0.05 e or more.", "A Bader charge is not an oxidation state: in a salt it's usually smaller, and in an alloy it also counts how the atoms share the space.", "Our own script averages the atoms' charges, and gives any maximum of the density on a bond between two like atoms of a non-metal or metalloid to those atoms.", "The remaining notes are on the crystal's structure and ground state.", "r²SCAN can choose the wrong magnetic order, or give one to a crystal that really has none."], "caution": "The crystal's structure or ground state is in some doubt; see the notes after the results.", "structure": {"cell": {"a": 13.348, "b": 3.723, "c": 6.477, "beta": 99.13}, "sites": [["Sr", "4i", 0.1387, 0, 0.3964], ["Ca", "4i", 0.3334, 0, 0.1266], ["N", "4i", 0.2593, 0, 0.7623], ["N", "4i", 0.4736, 0, 0.4119]], "relaxed_in": "r²SCAN", "starting_structure": "a calculated one, made by putting other elements into a structure from the Materials Project or the Crystallography Open Database and relaxing it with the learned potential PET-OMat"}, "values": {"mean_charges_e": {"Sr": 1.42, "Ca": 1.38, "N": -1.4}, "charges_of_unlike_sites_e": {"N1": -2.02, "N2": -0.78}, "mean_basin_volumes_Å3": {"Sr": 20.2, "Ca": 16.3, "N": 21.5}}, "ground_state": {"method": "r²SCAN", "program": "our DFT code", "energy_above_hull_meV_per_atom": 5, "magnetic_order": "antiferromagnetic"}, "notes_on_the_results": {"notes": ["The remaining notes are on the crystal's structure and ground state.", "Where a spin is spread over several atoms, as here, the gap in r²SCAN was typically about half of HSE06's in our tests."]}, "run_times": {"this_property": ["Our DFT code, r²SCAN single point with Bader charges (16 atoms, 150 k-points, spin-polarised): 21 s on 16 vCPUs (AMD EPYC)."]}}